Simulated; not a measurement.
{"formula": "Ca2PtAs2", "space_group": "C2/m", "property": "plasma frequency and Fermi velocity", "method": {"name": "r²SCAN", "program": "The DFT code and BoltzTraP2 26.3.1", "known_error": "In our tests on 28 metals, its plasma frequencies missed the measured ones by 13% in the median and were mostly too high, most of all in the magnets Fe and FeSn, at 1.7 and 2.6 times the measured."}, "notes": ["BoltzTraP2 interpolated the bands from 263 irreducible k-points. The sums over the Fermi surface are at 300 K, without spin–orbit coupling. The plasma frequency is Drude's, unscreened. All electrons are taken to have one mean free path λ, which isn't calculated. Correlations that make electrons heavier are left out."], "structure": {"cell": {"a": 10.631, "b": 4.356, "c": 10.804, "beta": 115.86}, "sites": [["Ca", "4i", 0.0913, 0, 0.4003], ["Ca", "4i", 0.2949, 0, 0.8599], ["Pt", "4i", 0.4364, 0, 0.1864], ["As", "4i", 0.0282, 0, 0.8994], ["As", "4i", 0.3744, 0, 0.3866]], "relaxed_in": "r²SCAN", "starting_structure": "a calculated one from the Alexandria database"}, "values": {"plasma_frequency_eV": 2.25, "rms_fermi_velocity_1e5_m_per_s": 3.65, "resistivity_times_mean_free_path_1e-16_ohm_m2": 41.7, "lowest_plasma_frequency_eV": 1.68, "highest_plasma_frequency_eV": 2.87, "resistivity_times_mean_free_path_along_best_axis_1e-16_ohm_m2": 34.9, "resistivity_times_mean_free_path_along_worst_axis_1e-16_ohm_m2": 58.7}, "ground_state": {"method": "r²SCAN", "program": "dft", "energy_above_hull_meV_per_atom": 78, "magnetic_order": "none"}, "notes_on_the_results": {"notes": ["The plasma frequency is 2.87 eV along b, 2.03 at 5° from the normal to the ab plane and 1.68 at 5° from a, with a root mean square of 2.25. On their own k-mesh, these sums have 0.33 states per eV and atom at the Fermi level.", "The resistivity times λ is 34.9 × 10⁻¹⁶ Ω m² along b, 38.2 at 7° from [101] and 58.7 at 8° from [10−1], with a harmonic mean of 41.7."]}, "run_times": {"this_property": ["r²SCAN single point with band energies, 3 runs (10 atoms, 240 k-points): from 17 s (bands at 112 k-points) to 25 s (bands at 263 k-points) on 16 vCPUs (AMD EPYC), summing to 66 s.", "BoltzTraP2, band interpolation and Boltzmann transport, 2 runs (10 atoms, 4 bands): 3 s (112 irreducible k-points) and 3 s (263 irreducible k-points) on 4 vCPUs (AMD EPYC).", "Together these used 18 vCPU-minutes."]}}